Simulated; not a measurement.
{"fragment": "Al(acac)", "formula": "AlC5H7O2", "abbreviations": {"acac": "acetylacetonate, C5H7O2"}, "face": "Cu(111)", "about": "Part of a network of reactions for the thermal atomic layer deposition of Cu on itself. The slab was cut from the crystal at rev-vdW-DF2's lattice (a = 3.608 Å), and is 6.2 Å thick, with its lowest 50% of atoms held. In rev-vdW-DF2's tests of this slab with Cl, CO and an adatom, a finer k-mesh than the energies' moved an energy of adsorption by up to 0.02 eV (1.4%), a wider cell (where the site was the same) by 0.03 eV (2.2%), and more held layers by 0.04 eV (3.0%), where the percentages are of those energies' mean size.", "method": "Plane-wave PAW DFT. rev-vdW-DF2 made the structures and vibrations, from starts that learned potentials proposed, and r²SCAN+rVV10, optB88-vdW and RPBE are single points on those structures. optB88-vdW is close kin to rev-vdW-DF2, so their agreement shows little, and RPBE has no dispersion, so it binds large fragments too weakly. A star marks what is adsorbed. Each fragment is alone in its cell on a clean face, where a film that grows is crowded and rough. Energies are electronic, with no zero-point energy unless they say so. The slab is Cu64, with its lowest 32 atoms held, in a cell of 0.90 nm² by 25 Å, with a dipole correction. Its k-mesh is 2×2 shifted for structures and 4×4 shifted for energies, which are extrapolated from a Gaussian smearing of 0.2 eV. Each energy had a search for lower electronic states. rev-vdW-DF2's also tested for a magnet, and the other methods have spin only where it found one. Free molecules and solids were relaxed in rev-vdW-DF2 too, in cells and meshes of their own, and each method has one cutoff for them and the slab. Atoms count as bonded within 1.22 times the sum of their covalent radii plus 0.1 Å, and hollows of different stacking aren't told apart. Wavenumbers are with the slab held still, so by the reduced mass the stretch of a bond to one of its atoms is too low, by up to about half where that atom is much the lighter.", "search": "The learned potential PET-MAD relaxed 112 starts, which were made by docking it at random sites. It then tried 96 changes to the lowest. Another learned potential relaxed 144 more starts. DFT relaxed 5 of the proposed structures.", "known_errors": ["Against 9 binding energies of H, O and small molecules on Ru, Rh and Ir, derived from measurements, the mean absolute error was 0.33 eV (29% of the mean size) in rev-vdW-DF2, 0.49 (43%) in r²SCAN+rVV10, 0.33 (29%) in optB88-vdW and 0.29 (25%) in RPBE. In rev-vdW-DF2, all of them were too strong. RPBE's error is mostly that of NH₃ and two alkanes, which it binds too weakly or not at all. In rev-vdW-DF2, 7 differences between them of over 0.2 eV (0.61 on average) were 25% off, and 100% had the right sign. So rev-vdW-DF2 missed our pass mark (0.2 eV and 25%, with differences under 50% off and 85% right in sign). Trends between faces are barely tested. No measured case had a halogen, a precursor or a large ligand, or was on Mo or a compound.", "In all 26 whole reactions that were checked against tabulated enthalpies (of metal halides, carbonyls and RuO₄), all four methods put the way from the gaseous precursor to the film too far uphill, by a mean 1.6 to 1.9 eV a molecule (47% to 57% of the mean size). Their spread doesn't show this error, and how it's shared among the steps is unknown.", "A random 75 early fragments were searched again, about three times as hard and from another seed. In rev-vdW-DF2 that found a state over 0.1 eV lower (3% of a mean formation energy) in 6 of them, by at most 0.8 eV. The larger ones among them had had about 50 to 65 starts on PET-MAD, where later ones have 112."], "formation_energy_eV": {"reaction": "Al(solid) + 5 CH4(g) + 2 H2O(g) → Al(acac)* + 8.5 H2(g)", "rev-vdW-DF2": 2.94, "r²SCAN+rVV10": 3.42, "optB88-vdW": 2.57, "RPBE": 4.71, "range": "2.14 eV, 63% of their mean size (0.85 eV without RPBE)", "signs": "agree"}, "in_rev-vdW-DF2": {"bonded": "Al to 3 Cu", "bonds_to_the_slab_Å": {"Al1–Cu(s)": [2.4, 2.49, 2.51]}, "own_bonds_Å": {"C2–C6": 1.49, "Al1–O7": 1.83, "C6–O7": 1.3, "C6–C8": 1.4, "C8–C10": 1.4, "C10–C11": 1.49, "Al1–O15": 1.83, "C10–O15": 1.3}, "bader_charge_e": 0.86, "bader_charges_e": {"Al1": 1.83, "C2": 0.01, "C6": 0.71, "O7": -1.31, "C8": -0.04, "C10": 0.71, "C11": 0.01, "O15": -1.31}, "work_function_eV": {"clean": 5.02, "with_it": 3.56}, "d_band_centre_of_the_bonded_atoms_when_clean_eV": -2.44, "largest_move_of_a_slab_atom_Å": 0.08, "wavenumbers_cm-1": "20 30 43 58 61 124 134 143 157 174 188 264 365 377 406 524 529 604 633 691 790 930 934 998 1007 1008 1012 1166 1284 1330 1345 1346 1401 1409 1421 1424 1496 1519 2899 2900 2993 2994 3055 3055 3119", "structure_Å": "Al1 0.00 0.00 1.97; C2 3.33 0.85 4.09; H3 3.97 0.28 4.77; H4 3.88 1.05 3.16; H5 3.07 1.82 4.53; C6 2.08 0.11 3.73; O7 1.19 0.81 3.09; C8 1.92 -1.25 4.00; H9 2.73 -1.78 4.51; C10 0.74 -1.96 3.72; C11 0.58 -3.40 4.08; H12 -0.42 -3.57 4.50; H13 1.36 -3.75 4.76; H14 0.63 -3.98 3.14; O15 -0.26 -1.43 3.08; Cu(s) 1.31 0.75 -0.03; Cu(s) 0.03 -1.47 -0.04; Cu(s) -1.26 0.77 0.07"}, "run_times": ["a search for a fragment's poses with the learned potential PET-MAD (79 atoms): 960 s on 16 vCPUs (AMD EPYC).", "relaxations with a learned potential, and not DFT (79 atoms): 53 s on one shared H100.", "rev-vdW-DF2 relaxation of a slab, 6 runs (64 to 79 atoms): 33 to 1,094 s each on 16 vCPUs (AMD EPYC, Intel Xeon).", "rev-vdW-DF2 single point on a slab, with a search for lower electronic states, 3 runs (64 to 79 atoms): 22 to 478 s each on 16 vCPUs (AMD EPYC).", "r²SCAN+rVV10 single point on a slab, with a search for lower electronic states, 2 runs (64 to 79 atoms): 210 to 298 s each on 16 vCPUs (AMD EPYC, Intel Xeon).", "optB88-vdW single point on a slab, with a search for lower electronic states, 2 runs (64 to 79 atoms): 73 to 75 s each on 16 vCPUs (AMD EPYC, Intel Xeon).", "RPBE single point on a slab, with a search for lower electronic states, 2 runs (64 to 79 atoms): 50 to 196 s each on 16 vCPUs (AMD EPYC, Intel Xeon).", "rev-vdW-DF2 force constants of an adsorbate by finite differences in the DFT code, 3 runs (79 atoms): 419 to 703 s each on 16 vCPUs (AMD EPYC)."]}